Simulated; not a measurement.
{"formula": "BiZnF5", "space_group": "C2/c", "property": "relaxed structure and formation energy", "method": {"name": "r²SCAN", "program": "dft", "known_error": "On oxides and halides in our tests, it missed measured formation enthalpies by 0.07 eV per atom and volumes by 1% on average. Its competing phases and elements may have used any of our builds. Put on one zero, their energies agreed within 0.13 meV per atom in nine of ten, but about one magnetic run in fifty ended in another state."}, "notes": ["The values with spin–orbit coupling rest on a further run, with no atom moved. All the others leave it out. In our tests on four compounds of Pb, formation energies lay 0.12 eV per atom below measured enthalpies on average without the coupling, and 0.03 below with it.", "The hull is built from a list of measured and predicted phases of these elements, in the same method. Most of those were relaxed by a learned potential and then loosely by DFT, which in a few left the potential's cell as it was.", "Without spin–orbit coupling, which lowers free atoms of Tl, Pb, Bi and Po, the cohesive energy is too high.", "A label such as F1 counts that element's sites, in the structure's order.", "The formation energy is relative to rhombohedral Bi, hcp Zn and F₂ molecules.", "The relaxed crystal is itself among the listed phases, one from the Materials Project.", "Without spin–orbit coupling, the gap in r²SCAN of a compound of Pb, Bi or Po can be far wider than the real one, as it is in PbTe and Bi₂Te₃.", "With spin–orbit coupling a gap in r²SCAN is usually too narrow, so it needn't be nearer the real one than the gap without."], "caution": "Some of these results are doubtful; see the notes after them.", "values": {"formation_energy_eV_per_atom": -2.466, "energy_above_hull_meV_per_atom": 137, "cohesive_energy_eV_per_atom": 3.63, "band_gap_eV": 4.3, "gap_is_direct": false, "least_direct_gap_eV": 4.48, "density_g_per_cm3": 5.37, "volume_Å3_per_atom": 16.3, "magnetic_order": "none", "formation_energy_with_spin_orbit_eV_per_atom": -2.379, "band_gap_with_spin_orbit_eV": 3.66, "least_direct_gap_with_spin_orbit_eV": 3.8, "dimensions_of_bonding": 3, "is_polar": false, "nearest_neighbours_Å": {"Zn–F": 1.91, "Bi–F": 2.24}, "neighbours": {"Bi": "6 F (4 at 2.24 and 2 at 2.33 Å) [BiF₆ octahedron, angles 84 to 96°]", "Zn": "5 F (2 at 1.91, 2 at 1.97 and 1 at 2.26 Å)", "F1": "1 Zn at 2.26 Å and 2 Bi at 2.33 Å", "F2": "1 Zn at 1.97 Å and 1 Bi at 2.24 Å (Zn–F–Bi 146°)", "F3": "1 Zn at 1.91 Å and 1 Bi at 2.24 Å (Zn–F–Bi 155°)"}, "shortest_distances_of_other_pairs_Å": {"Bi–Zn": 3.85}, "lowest_mixture_of_other_formulas": [{"formula": "BiF3", "space_group": "Pnma", "share_of_atoms": 0.571, "formation_energy_eV_per_atom": -2.612, "structure_is_from": "the Materials Project"}, {"formula": "ZnF2", "space_group": "P4_2/mnm", "share_of_atoms": 0.429, "formation_energy_eV_per_atom": -2.591, "structure_is_from": "the Materials Project"}], "energy_above_that_mixture_meV_per_atom": 137}, "structure": {"cell": {"a": 9.201, "b": 6.627, "c": 8.489, "beta": 118.13}, "sites": [["Bi", "4a", 0, 0, 0], ["Zn", "4e", 0, 0.5147, 0.25], ["F", "4e", 0, 0.8557, 0.25], ["F", "8f", 0.0385, 0.3179, 0.4396], ["F", "8f", 0.2302, 0.4361, 0.8365]], "relaxed_in": "r²SCAN", "before_relaxation": {"source": "a calculated one from the Alexandria database", "space_group": "C2/c", "cell": {"a": 9.102, "b": 7.565, "c": 8.846, "beta": 119.93}, "sites": [["Bi", "4a", 0, 0, 0], ["Zn", "4e", 0, 0.4365, 0.25], ["F", "4e", 0, 0.9263, 0.25], ["F", "8f", 0.0358, 0.2866, 0.4456], ["F", "8f", 0.2153, 0.4475, 0.8409]]}}, "notes_on_the_results": {"notes": ["DFT reaches this structure both by itself and after a learned potential has taken the relaxation's first steps. No distortion of lower symmetry was looked for, except any that an order of spins or orbitals brings, so the crystal may be unstable against one.", "The crystal's relaxation moved far from the starting structure.", "Through its 6 F, Bi shares corners with 2 Bi (Bi–F–Bi 131°) and 6 Zn. Through its 5 F, Zn shares corners with 6 Bi.", "Another structure of this formula, one from the Materials Project in space group C2/c too but with its atoms arranged differently, lies 76 meV per atom below the crystal. That structure has a formation energy of −2.542 eV per atom and 15.4 Å³ per atom, and is listed with 14 atoms in its primitive cell. On its own mesh of k-points, that structure's gap is 4.5 eV in r²SCAN.", "No moments survive from a start with parallel spins.", "The band gap is indirect, from the zone-boundary point k = (1, 0, 0) to the zone-boundary point k = (0.5, 0.5, 0). The least direct gap lies at the zone-boundary point k = (0.5, 0.5, 0). Here k is in the reciprocal axes of the conventional cell."]}, "run_times": {"relaxation_and_ground_state": ["The learned potential PET-MAD, first guess at the structure, which DFT may not use (14 atoms): 12 s on 4 vCPUs (Intel Xeon).", "r²SCAN single point, 3 runs (14 atoms): from 8 s (32 k-points) to 27 s (48 k-points, spin-polarised) on 4 vCPUs (Intel Xeon), summing to 60 s.", "r²SCAN single point (14 atoms, 189 k-points): 5 s on 16 vCPUs (AMD EPYC).", "r²SCAN relaxation (14 atoms, 48 k-points, 6 steps): 9 s on 16 vCPUs (Intel Xeon).", "r²SCAN relaxation, 2 runs (14 atoms, 32 k-points): 10 s (2 steps) and 26 s (12 steps) on 4 vCPUs (Intel Xeon).", "r²SCAN single point with band energies (14 atoms, 48 k-points, bands at 92 k-points): 10 s on 16 vCPUs (Intel Xeon).", "r²SCAN single point with band energies (14 atoms, 48 k-points, bands at 47 k-points): 32 s on 4 vCPUs (Intel Xeon).", "r²SCAN+SOC single point with band energies, 2 runs (14 atoms, 32 k-points): 14 s (bands at 10 k-points) and 14 s (with a search for the band edges over many further k-points) on 16 vCPUs (Intel Xeon).", "Together these used 23 vCPU-minutes."]}}